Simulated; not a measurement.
{"formula": "CaZnSi", "space_group": "P6_3/mmc", "property": "surface energy and work function", "of": {"face": "(0 0 0 1)", "termination": "half a plane of Ca, with ZnSi at 2.07 Å beneath it as cut"}, "method": {"name": "r²SCAN on a slab", "program": "dft", "known_error": "In our r²SCAN tests, work functions were 0.2 eV too low on average and up to 0.7 (37 faces of 16 crystals), and five elements' mean surface energies within 21% of measurement; compounds' are untested."}, "notes": ["The surface stress is rough: in our test on one face of a metal, it went from 0.8 to 1.9 N/m with the mesh and the thickness.", "The cut leaves half of one plane on each side, and a face that ends in a whole plane can have very different values.", "The cut breaks 19.7 Ca–Si (3.19 Å) and 19.7 Ca–Zn (3.19 Å) bonds per nm², for the two new faces together.", "The slab is bare and stoichiometric. A learned potential (PET-OMat) chose its cut and starting positions, from which r²SCAN relaxed it. A reconstruction may have been missed, and no other thickness was tried."], "caution": "The crystal's structure or ground state is in some doubt; see the notes after the results.", "structure": {"cell": {"a": 4.195, "c": 8.285}, "sites": [["Ca", "2a", 0, 0, 0], ["Zn", "2c", "1/3", "2/3", 0.25], ["Si", "2d", "1/3", "2/3", 0.75]], "relaxed_in": "r²SCAN", "starting_structure": "a calculated one from the Materials Project", "slab": {"atoms": 24, "thickness_A": 16.6, "surface_cell": {"a": 4.19, "b": 7.27, "gamma": 90.0}}}, "values": {"surface_energy_J_per_m2": 1.04, "work_function_eV": 1.55, "tensile_surface_stress_averaged_over_directions_N_per_m": -0.5, "outer_atoms_move_out_from_slab_middle_A": {"Ca": -0.41}}, "ground_state": {"method": "r²SCAN", "program": "dft", "energy_above_hull_meV_per_atom": 0, "magnetic_order": "none"}, "notes_on_the_results": {"notes": ["Another cut of this face gives 1.34 J/m², as the mean of its two sides.", "The remaining notes are on the crystal's structure and ground state.", "Learned potentials relaxed some other structures of this formula and put them higher, and DFT didn't calculate them, so one may still be lower."]}, "run_times": {"this_property": ["The learned potential PET-OMat, first guess at the structure, which DFT may not use (6 atoms): 8 s on 4 vCPUs (Intel Xeon).", "The learned potential PET-OMat, screening and relaxations of candidate slabs, 3 runs (at most 112 atoms): from 28 s (1 face) to 3.7 min (13 faces) on 16 vCPUs (Intel Xeon), summing to 5.1 min.", "r²SCAN relaxation in a fixed cell, 5 runs (cell with vacuum, 5 steps): from 14 s (12 atoms, 81 k-points) to 55 s (24 atoms, 45 k-points) on 16 vCPUs (AMD EPYC), summing to 3.0 min.", "r²SCAN single point, 5 runs: from 20 s (12 atoms, 832 k-points) to 49 s (24 atoms, 91 k-points, cell with vacuum) on 16 vCPUs (AMD EPYC), summing to 3.2 min.", "r²SCAN single point, 4 runs: from 11 s (6 atoms, 1,352 k-points) to 53 s (6 atoms, 1,560 k-points) on 4 vCPUs (AMD EPYC), summing to 2.4 min.", "Together these used 3.2 vCPU-hours.", "These runs were for 5 cuts of its faces together."]}}